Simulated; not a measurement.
{"material": "Ag(001) on Sc-ended ScB₂(0001) (aluminium diboride structure)", "family": "metal films on borides", "design": {"metal": "Ag(001)", "substrate": "ScB2(0001):Sc"}, "interface": "Ag(001) on Sc-ended ScB₂(0001) (aluminium diboride structure)", "metal_structure": "fcc", "model": "A clean film on a clean face, at 0 K. It is strained to a common cell with at least six of its atoms to a layer, and never to a smaller one or a multiple of that, even where the two lattices match, so it usually meets the face at many different sites. The work of adhesion is the work to part them, or twice the metal's surface energy if that is less. The contact angle follows from it by the Young–Dupré equation.", "method": "r²SCAN+rVV10 with PAW at 450 eV, in the DFT code. The learned potential PET-MAD searched for the face's reconstruction and the film's placing, and DFT relaxed the lowest that it found, with the ceramic's lower half held and the film's outer layers rigid. There is no dipole correction. Each material's crystal and surface energy, and an insulator's band edges, were calculated once beforehand, and aren't among this design's timed runs.", "check_against_measurements": {"summary": "The work of adhesion was compared with published wetting, mostly read at second hand (Samsonov 1973, Passerone 2006 and 2007, and others). Nearly all is of liquid drops, whose works were divided by 0.78, the median ratio of the liquids' measured tensions to the calculated surface energies. On 18 pairs, changes were 1.21 J/m² off, against 1.36 for predicting none. All 18 were calculated to wet fully, though 13 were measured at over 90°, perhaps on oxidised faces. Each value is then twice the metal's surface energy, whatever the substrate. With one disputed pair, Cu on TiB₂, the method is no better than predicting no change. The height is unchecked. Those pairs are all on TiB₂, ZrB₂ and HfB₂, so the other borides are unchecked, as are films of Sb, Bi and compounds.", "properties": {"work of adhesion": {"bar": "missed, with an error in a change of 1.21 J/m² where at most 0.45 was allowed, and 55% of signs right where 80% were needed", "least_change_taken_as_resolved": "1.3 J/m²"}}}, "known_limit": "The work to part is the strained film's, while the metal's surface energy is the unstrained one. The contact angle, the cap on the work of adhesion and any interface energy therefore mix the two, and may be biased where the strain changes the film's area by over 5%, as it does in this cell. The size of that bias wasn't calculated.", "warnings": ["This face's ending names its highest atoms, or an ionic crystal's highest cation, which needn't make up its whole outer plane."], "work_of_adhesion_J_per_m2": 2.59, "work_to_part_J_per_m2": 2.84, "work_to_part_before_sides_relax_J_per_m2": 2.88, "work_to_part_by_PET_MAD_J_per_m2": 2.68, "given_back_as_sides_relax_J_per_m2": {"film": 0.02, "ceramic": 0.02}, "contact_angle_degrees": 0, "metal_surface_energy_J_per_m2": 1.29, "ceramic_surface_energy_mean_of_both_faces_J_per_m2": 3.67, "first_layer_above_highest_ceramic_atom_angstrom": 2.41, "first_layer_to_nearest_ceramic_atom": {"Ag–B": {"least_angstrom": 4.15, "mean_angstrom": 4.18, "film_atoms": 10, "film_atoms_near_the_least": 10, "near_means_within_angstrom": 0.35}, "Ag–Sc": {"least_angstrom": 2.84, "mean_angstrom": 2.86, "film_atoms": 10, "film_atoms_near_the_least": 10, "near_means_within_angstrom": 0.35}}, "in_the_top_angstrom_of_a_cell_of_the_bare_face": "1 Sc", "area_angstrom2": 76.8, "film_principal_strains": [-0.0195, -0.0565], "angle_as_laid_between_film_shortest_in_plane_bond_and_face_shortest_repeat_degrees": 0.0, "k_mesh": [5, 2, 1], "crystals": ["ScB₂ is indexed in P6/mmm, with a = 3.139 Å, c = 3.518 Å, as DFT relaxed it. It started from the Crystallography Open Database's entry 1510831, which PET-MAD relaxed first."], "structure_relaxed_by_PET_MAD": {"cell_angstrom": [[0.0, 5.438, 0.0], [-14.127, 2.719, 0.0], [0.0, 0.0, 28.578]], "elements": ["B", "B", "B", "B", "B", "B", "B", "B", "B", "B", "B", "B", "B", "B", "B", "B", "B", "B", "Sc", "Sc", "Sc", "Sc", "Sc", "Sc", "Sc", "Sc", "Sc", "B", "B", "B", "B", "B", "B", "B", "B", "B", "B", "B", "B", "B", "B", "B", "B", "B", "B", "Sc", "Sc", "Sc", "Sc", "Sc", "Sc", "Sc", "Sc", "Sc", "B", "B", "B", "B", "B", "B", "B", "B", "B", "B", "B", "B", "B", "B", "B", "B", "B", "B", "Sc", "Sc", "Sc", "Sc", "Sc", "Sc", "Sc", "Sc", "Sc", "Ag", "Ag", "Ag", "Ag", "Ag", "Ag", "Ag", "Ag", "Ag", "Ag", "Ag", "Ag", "Ag", "Ag", "Ag", "Ag", "Ag", "Ag", "Ag", "Ag", "Ag", "Ag", "Ag", "Ag", "Ag", "Ag", "Ag", "Ag", "Ag", "Ag", "Ag", "Ag", "Ag", "Ag", "Ag", "Ag", "Ag", "Ag", "Ag", "Ag"], "positions_angstrom": [[-10.992, 4.531, 5.5], [-12.562, 7.249, 5.5], [-7.852, 4.531, 5.5], [-9.422, 7.249, 5.5], [-4.713, 4.531, 5.5], [-6.283, 1.812, 5.5], [-0.004, 1.812, 5.5], [-1.574, 4.531, 5.5], [-3.143, 1.812, 5.5], [-9.419, 3.622, 5.5], [-10.988, 6.34, 5.5], [-6.279, 3.622, 5.5], [-7.849, 6.34, 5.5], [-3.14, 3.622, 5.5], [-4.71, 6.34, 5.5], [-12.558, 3.622, 5.5], [-0.0, 3.622, 5.5], [-1.57, 0.903, 5.5], [-10.99, 2.717, 7.097], [-12.559, 5.436, 7.097], [-7.85, 2.717, 7.097], [-9.42, 5.436, 7.097], [-4.711, 2.717, 7.097], [-6.28, 5.436, 7.097], [-0.002, 5.436, 7.097], [-1.571, 2.717, 7.097], [-3.141, 5.436, 7.097], [-10.988, 4.531, 8.917], [-12.558, 7.25, 8.917], [-7.849, 4.531, 8.917], [-9.418, 1.812, 8.917], [-4.709, 4.531, 8.917], [-6.279, 1.812, 8.917], [0.0, 1.812, 8.917], [-1.57, 4.531, 8.917], [-3.139, 1.812, 8.917], [-9.418, 3.625, 8.917], [-10.988, 6.344, 8.917], [-6.279, 3.625, 8.917], [-7.849, 6.344, 8.917], [-3.139, 3.625, 8.917], [-4.709, 0.906, 8.917], [-12.558, 3.625, 8.917], [-0.0, 3.625, 8.917], [-1.57, 0.906, 8.917], [-10.989, 2.722, 10.672], [-12.558, 5.441, 10.671], [-7.849, 2.722, 10.675], [-9.418, 5.441, 10.672], [-4.71, 2.722, 10.675], [-6.279, 5.441, 10.675], [-0.001, 0.003, 10.671], [-1.57, 2.722, 10.672], [-3.14, 5.441, 10.673], [-10.984, 4.534, 12.464], [-12.567, 7.251, 12.463], [-7.848, 4.534, 12.471], [-9.426, 7.249, 12.467], [-4.712, 4.534, 12.471], [-6.279, 1.811, 12.475], [-14.12, 4.532, 12.464], [-1.575, 4.534, 12.466], [-3.132, 1.812, 12.467], [-9.425, 3.628, 12.466], [-10.983, 6.343, 12.464], [-6.278, 3.628, 12.474], [-7.847, 6.343, 12.47], [-3.131, 3.628, 12.467], [-4.71, 0.905, 12.471], [-12.566, 3.627, 12.463], [0.009, 3.626, 12.464], [-1.574, 0.906, 12.466], [-11.024, 2.723, 14.152], [-12.513, 5.442, 14.178], [-7.865, 2.722, 14.148], [-9.394, 5.441, 14.201], [-4.685, 2.722, 14.149], [-6.28, 5.441, 14.212], [-0.039, 0.004, 14.173], [-1.525, 2.723, 14.16], [-3.165, 5.442, 14.197], [-10.547, 6.785, 16.635], [-10.54, 9.521, 16.638], [-13.374, 9.513, 16.636], [-16.212, 9.505, 16.638], [-19.036, 9.499, 16.645], [-21.851, 9.498, 16.645], [-13.385, 6.791, 16.635], [-16.222, 6.801, 16.641], [-19.041, 12.245, 16.649], [-21.85, 12.245, 16.648], [-9.145, 5.435, 18.868], [-9.14, 8.153, 18.852], [-11.964, 8.153, 18.85], [-14.789, 8.153, 18.854], [-17.616, 8.153, 18.868], [-20.444, 8.153, 18.875], [-11.97, 10.872, 18.854], [-14.795, 10.872, 18.851], [-17.618, 10.872, 18.853], [-20.443, 10.871, 18.853], [-10.555, 6.791, 21.04], [-10.555, 9.51, 21.04], [-13.38, 9.51, 21.04], [-16.206, 9.51, 21.04], [-19.031, 9.51, 21.04], [-21.857, 9.51, 21.04], [-13.38, 6.791, 21.04], [-16.206, 6.791, 21.04], [-19.031, 12.228, 21.04], [-21.857, 12.228, 21.04], [-9.142, 5.431, 23.078], [-9.142, 8.15, 23.078], [-11.968, 8.15, 23.078], [-14.793, 8.15, 23.078], [-17.618, 8.15, 23.078], [-20.444, 8.15, 23.078], [-11.968, 10.869, 23.078], [-14.793, 10.869, 23.078], [-17.618, 10.869, 23.078], [-20.444, 10.869, 23.078]]}, "structure_relaxed_by_DFT": {"cell_angstrom": [[0.0, 5.438, 0.0], [-14.127, 2.719, 0.0], [0.0, 0.0, 28.578]], "elements": ["B", "B", "B", "B", "B", "B", "B", "B", "B", "B", "B", "B", "B", "B", "B", "B", "B", "B", "Sc", "Sc", "Sc", "Sc", "Sc", "Sc", "Sc", "Sc", "Sc", "B", "B", "B", "B", "B", "B", "B", "B", "B", "B", "B", "B", "B", "B", "B", "B", "B", "B", "Sc", "Sc", "Sc", "Sc", "Sc", "Sc", "Sc", "Sc", "Sc", "B", "B", "B", "B", "B", "B", "B", "B", "B", "B", "B", "B", "B", "B", "B", "B", "B", "B", "Sc", "Sc", "Sc", "Sc", "Sc", "Sc", "Sc", "Sc", "Sc", "Ag", "Ag", "Ag", "Ag", "Ag", "Ag", "Ag", "Ag", "Ag", "Ag", "Ag", "Ag", "Ag", "Ag", "Ag", "Ag", "Ag", "Ag", "Ag", "Ag", "Ag", "Ag", "Ag", "Ag", "Ag", "Ag", "Ag", "Ag", "Ag", "Ag", "Ag", "Ag", "Ag", "Ag", "Ag", "Ag", "Ag", "Ag", "Ag", "Ag"], "positions_angstrom": [[-10.992, 4.531, 5.5], [-12.562, 7.249, 5.5], [-7.852, 4.531, 5.5], [-9.422, 7.249, 5.5], [-4.713, 4.531, 5.5], [-6.283, 1.812, 5.5], [-0.004, 1.812, 5.5], [-1.574, 4.531, 5.5], [-3.143, 1.812, 5.5], [-9.419, 3.622, 5.5], [-10.988, 6.34, 5.5], [-6.279, 3.622, 5.5], [-7.849, 6.34, 5.5], [-3.14, 3.622, 5.5], [-4.71, 6.34, 5.5], [-12.558, 3.622, 5.5], [-0.0, 3.622, 5.5], [-1.57, 0.903, 5.5], [-10.99, 2.717, 7.097], [-12.559, 5.436, 7.097], [-7.85, 2.717, 7.097], [-9.42, 5.436, 7.097], [-4.711, 2.717, 7.097], [-6.28, 5.436, 7.097], [-0.002, 5.436, 7.097], [-1.571, 2.717, 7.097], [-3.141, 5.436, 7.097], [-10.988, 4.531, 8.917], [-12.558, 7.25, 8.917], [-7.849, 4.531, 8.917], [-9.418, 1.812, 8.917], [-4.709, 4.531, 8.917], [-6.279, 1.812, 8.917], [0.0, 1.812, 8.917], [-1.57, 4.531, 8.917], [-3.139, 1.812, 8.917], [-9.418, 3.625, 8.917], [-10.988, 6.344, 8.917], [-6.279, 3.625, 8.917], [-7.849, 6.344, 8.917], [-3.139, 3.625, 8.917], [-4.709, 0.906, 8.917], [-12.558, 3.625, 8.917], [0.0, 3.625, 8.917], [-1.57, 0.906, 8.917], [-10.988, 2.718, 10.653], [-12.558, 5.436, 10.652], [-7.849, 2.718, 10.654], [-9.419, 5.436, 10.652], [-4.71, 2.718, 10.654], [-6.279, 5.436, 10.651], [0.0, -0.001, 10.652], [-1.571, 2.718, 10.653], [-3.139, 5.436, 10.652], [-10.984, 4.531, 12.445], [-12.562, 7.248, 12.445], [-7.847, 4.532, 12.445], [-9.421, 7.246, 12.447], [-4.711, 4.532, 12.445], [-6.278, 1.809, 12.446], [-14.123, 4.53, 12.445], [-1.574, 4.531, 12.444], [-3.136, 1.809, 12.446], [-9.422, 3.625, 12.447], [-10.985, 6.341, 12.445], [-6.279, 3.626, 12.447], [-7.848, 6.339, 12.445], [-3.137, 3.625, 12.446], [-4.712, 0.902, 12.445], [-12.563, 3.624, 12.445], [0.004, 3.624, 12.445], [-1.575, 0.904, 12.445], [-11.023, 2.716, 14.109], [-12.517, 5.436, 14.138], [-7.86, 2.717, 14.094], [-9.394, 5.436, 14.158], [-4.691, 2.717, 14.097], [-6.283, 5.436, 14.163], [-0.043, -0.002, 14.132], [-1.532, 2.717, 14.114], [-3.171, 5.435, 14.153], [-10.56, 6.784, 16.578], [-10.559, 9.517, 16.579], [-13.383, 9.512, 16.579], [-16.206, 9.504, 16.578], [-19.032, 9.501, 16.576], [-21.86, 9.5, 16.575], [-13.384, 6.791, 16.579], [-16.208, 6.797, 16.578], [-19.032, 12.24, 16.577], [-21.86, 12.24, 16.575], [-9.139, 5.432, 18.787], [-9.146, 8.151, 18.76], [-11.974, 8.149, 18.769], [-14.8, 8.149, 18.78], [-17.624, 8.15, 18.787], [-20.446, 8.151, 18.788], [-11.963, 10.868, 18.784], [-14.789, 10.868, 18.772], [-17.616, 10.869, 18.762], [-20.445, 10.87, 18.757], [-10.555, 6.793, 20.935], [-10.555, 9.512, 20.935], [-13.38, 9.512, 20.935], [-16.206, 9.512, 20.935], [-19.032, 9.512, 20.935], [-21.857, 9.512, 20.935], [-13.38, 6.793, 20.935], [-16.206, 6.793, 20.935], [-19.032, 12.231, 20.935], [-21.857, 12.231, 20.935], [-9.142, 5.434, 22.972], [-9.142, 8.152, 22.972], [-11.968, 8.152, 22.972], [-14.793, 8.152, 22.972], [-17.619, 8.152, 22.972], [-20.444, 8.152, 22.972], [-11.968, 10.871, 22.972], [-14.793, 10.871, 22.972], [-17.619, 10.871, 22.972], [-20.444, 10.871, 22.972]]}, "work_of_adhesion_is_capped": "The calculated work to part is larger than the metal's own work of cohesion, so the work of adhesion is the latter. The work to part is the interface's, and a margin of under about 0.1 J/m² doesn't settle which would break first.", "run_times": ["search of a film's placings with PET-MAD (121 atoms): 43 s on 16 vCPUs (AMD EPYC).", "r²SCAN+rVV10 relaxation of a slab, 5 runs (40 to 121 atoms): 46 to 285 s each on 16 vCPUs (AMD EPYC)."]}